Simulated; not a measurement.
{"formula": "AuInCr4S8", "space_group": "F-43m", "property": "surface energy and band edges", "of": {"face": "(1 0 0)", "terminations": ["half a plane of Au, with 2 S at 1.13 Å beneath it as cut", "half a plane of Au, with 2 S at 1.13 Å beneath it as cut"]}, "method": {"name": "r²SCAN on a slab, with HSE06 for the band edges that are marked so", "program": "dft", "known_error": "Magnets with a gap are untested, and on ten faces of other crystals ionisation energies were on average 0.8 eV too low in r²SCAN and 0.4 eV off in HSE06, and up to 1.7 and 1.1 too low."}, "notes": ["The slab was started in the crystal's magnetic order, and no other was tried at the face.", "The band edges are the crystal's own, and leave out the face's states in the gap, which either side may hold.", "The moments are sizes, for each element's outermost atoms, however deep those lie. Each is within a sphere whose radius is about 0.4 of its atom's shortest bond, so a change in that bond at the face changes the value by that alone.", "The cut leaves half of one plane on each side, and a face that ends in a whole plane can have very different values.", "The cut breaks 7.7 Cr–S (2.46 Å) and 3.8 Au–S (2.45 Å) bonds per nm², for the two new faces together.", "The slab's two sides end in the same planes, but their atoms may lie differently, so its energy and stress are their means, and any pair of numbers has one for each.", "The slab's atoms weren't shaken in DFT, so any distortion that orders the orbitals at the face may have been missed. In our tests with a U on six faces whose ions have a choice of orbitals, shaking lowered two surface energies, by 12 and 23%.", "The slab is bare and stoichiometric. A learned potential (PET-OMat) chose its cut and starting positions, from which r²SCAN relaxed it, with its middle held. A reconstruction may have been missed.", "The values leave out spin–orbit coupling.", "The remaining notes are on the crystal's structure and ground state.", "r²SCAN can choose the wrong magnetic order, or give one to a crystal that really has none."], "caution": "Some of these results are doubtful; see the notes after them.", "structure": {"cell": {"a": 10.216}, "sites": [["Au", "4a", 0, 0, 0], ["In", "4c", 0.25, 0.25, 0.25], ["Cr", "16e", 0.6288, 0.6288, 0.6288], ["S", "16e", 0.3891, 0.3891, 0.3891], ["S", "16e", 0.8614, 0.8614, 0.8614]], "relaxed_in": "r²SCAN", "starting_structure": "a guess, made by putting other elements into another crystal's structure, and relaxing or resizing it with learned potentials", "slab": {"atoms": 84, "thickness_A": 15.3, "surface_cell": {"a": 7.22, "b": 14.45, "gamma": 90.0}}}, "values": {"mean_surface_energy_J_per_m2": 0.54, "ionisation_energy_eV": [5.77, 5.77], "electron_affinity_eV": [5.4, 5.39], "ionisation_energy_hse06_eV": [6.04, 6.03], "electron_affinity_hse06_eV": [5.08, 5.08], "filled_surface_states_above_valence_top_eV": 0.16, "mean_tensile_surface_stress_averaged_over_directions_N_per_m": 0.2, "outer_atoms_move_out_from_slab_middle_A": [{"Au": -0.96}, {"Au": -0.92}], "moment_within_spheres_of_topmost_atoms_μB": [{"Cr": 2.75}, {"Cr": 2.75}], "their_moment_within_spheres_in_the_crystal_μB": [{"Cr": 2.78}, {"Cr": 2.78}]}, "ground_state": {"method": "r²SCAN", "program": "dft", "energy_above_hull_meV_per_atom": 0, "magnetic_order": "ferromagnetic"}, "notes_on_the_results": {"notes": ["Those differ slightly, which adds to the error of any difference between the runs, and can by itself fail a check.", "The surface stress isn't converged with thickness: a thinner slab gives 0.5 N/m.", "Another cut of this face, which the learned potential puts about as low or lower, wasn't calculated to the end or failed a check.", "The remaining notes are on the crystal's structure and ground state.", "The gap depends on the magnetic order: on the k-points of the final runs in r²SCAN, an order with opposed spins at +5.5 meV per Cr has a gap about 0.8 eV wider than the given order's.", "Without a U, the gap in r²SCAN of a compound with moments on an open d shell can be several times too narrow."]}, "run_times": {"this_property": ["The learned potential PET-OMat, first guess at the structure, which DFT may not use (14 atoms): 10 s on 4 vCPUs (AMD EPYC).", "The learned potential PET-OMat, screening and relaxations of candidate slabs, 3 runs (at most 96 atoms): from 60 s (1 face) to 2.4 min (7 faces) on 16 vCPUs (Intel Xeon), summing to 5.0 min.", "r²SCAN single point, 27 runs (spin-polarised): from 26 s (42 atoms, 16 k-points, cell with vacuum) to 19 min (84 atoms, 40 k-points, cell with vacuum) on 16 vCPUs, summing to 99 min.", "r²SCAN single point, 4 runs (14 atoms, spin-polarised): from 38 s (96 k-points) to 98 s (176 k-points) on 4 vCPUs (AMD EPYC), summing to 4.2 min.", "r²SCAN relaxation in a fixed cell, 8 runs (spin-polarised, cell with vacuum): from 2.0 min (56 atoms, 8 k-points, 6 steps) to 14 min (84 atoms, 15 k-points, 12 steps) on 16 vCPUs (AMD EPYC), summing to 42 min.", "r²SCAN single point with band energies, 3 runs (84 atoms, spin-polarised, cell with vacuum): from 5.5 min (8 k-points, bands at 14 k-points) to 12 min (40 k-points, bands at 17 k-points) on 16 vCPUs (AMD EPYC), summing to 28 min.", "r²SCAN single point with band energies, 2 runs (14 atoms, bands at 1 k-point, spin-polarised): 9 s (3×3×3 k-mesh) and 13 s (4×4×4 k-mesh) on 4 vCPUs (AMD EPYC).", "HSE06 single point, 4 runs (spin-polarised): from 28 s (14 atoms, 3×3×3 k-mesh) to 13 min (56 atoms, 6 k-points, cell with vacuum) on 16 vCPUs (AMD EPYC), summing to 31 min.", "PBEsol+U single point (14 atoms, 2×2×2 k-mesh, spin-polarised): 7 s on 4 vCPUs (AMD EPYC).", "HSE06 single point (14 atoms, 3×3×3 k-mesh, spin-polarised): 41 s on 16 vCPUs (AMD EPYC).", "Together these used 55 vCPU-hours.", "These runs were for 6 cuts of its faces together."]}}